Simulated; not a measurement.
{"formula": "HoOF", "space_group": "R-3m", "property": "Seebeck coefficient against doping and temperature", "of": {"carriers": "holes"}, "method": {"name": "Boltzmann equation at a constant relaxation time, on r²SCAN's bands with spin–orbit coupling", "program": "VASP 6.6.1 and BoltzTraP2 26.3.1", "known_error": "In our only tests with gaps over 1 eV in r²SCAN, on three oxides and TiCoSb, whose gaps reach 2.2 eV, it fell short of all 14 measured coefficients, typically by a third."}, "notes": ["The bands are VASP's, with its own PAW files, since our DFT code can't give spin–orbit coupling with the PAW files that we made to hold 4f in the core. So their gap without the coupling can differ from the ground state's.", "BoltzTraP2 interpolated the bands from 113 k-points that symmetry leaves distinct, and misses further points near the edges by about 1 meV.", "Each mass is that of one parabolic band with as many holes and the same conductivity or Seebeck coefficient.", "While one sign of carrier conducts, the coefficient depends on how the relaxation time changes with energy, and not on its length. The second set of values has scattering in proportion to the density of states, which in doped crystals missed measurements by more, nearly always falling short, and sometimes had the wrong sign.", "Doping only moves the Fermi level in the static crystal's bands, which is crude at 10²¹ per cm³. Phonon drag and polarons are left out, and whether the crystal can be so doped or so heated isn't calculated.", "The remaining notes are on the crystal's structure and ground state.", "Ho is calculated as trivalent, with its 4f electrons held in the core, so their moment and levels are left out. Its PAW file is pslibrary's, regenerated with an added f projector that was set by agreement with VASP.", "The gap in r²SCAN is usually too narrow, but the 4f levels that are left out, above all Pr's and Tb's, can really lie inside a wide gap, and make the real one narrower still."], "caution": "Some of these results are doubtful; see the notes after them.", "structure": {"cell": {"a": 3.765, "c": 18.729}, "sites": [["Ho", "6c", 0, 0, 0.2416], ["O", "6c", 0, 0, 0.1212], ["F", "6c", 0, 0, 0.3695]], "relaxed_in": "r²SCAN", "starting_structure": "a calculated one from the Materials Project"}, "values": {"net_doping_per_cm3": [1e+18, 1e+19, 1e+20, 1e+21], "seebeck_coefficient_microvolt_per_K": {"300 K": [724, 525, 327, 132], "600 K": [782, 583, 385, 187], "900 K": [816, 618, 419, 221]}, "seebeck_coefficient_with_scattering_by_density_of_states_microvolt_per_K": {"300 K": [716, 517, 319, 124], "600 K": [765, 566, 368, 167], "900 K": [791, 592, 394, 193]}, "seebeck_coefficient_by_axis_microvolt_per_K": {"a": {"300 K": [724, 525, 327, 132], "600 K": [780, 582, 383, 185], "900 K": [813, 614, 416, 218]}, "c": {"300 K": [749, 553, 356, 177], "600 K": [964, 766, 569, 379], "900 K": [988, 791, 592, 388]}}, "conductivity_over_relaxation_time_1e18_per_ohm_m_s": {"300 K": [0.01, 0.1, 1.0, 9.9], "600 K": [0.0092, 0.092, 0.92, 8.8], "900 K": [0.0076, 0.076, 0.76, 7.2]}, "conductivity_over_relaxation_time_by_axis_1e18_per_ohm_m_s": {"a": {"300 K": [0.015, 0.15, 1.5, 15], "600 K": [0.014, 0.14, 1.4, 13], "900 K": [0.011, 0.11, 1.1, 11]}, "c": {"300 K": [0.0001, 0.001, 0.01, 0.11], "600 K": [0.00021, 0.0021, 0.021, 0.26], "900 K": [0.00042, 0.0042, 0.042, 0.47]}}, "fermi_level_below_the_valence_band_top_eV": {"300 K": [-0.17, -0.11, -0.05, 0.04], "600 K": [-0.37, -0.25, -0.13, 0.0], "900 K": [-0.6, -0.42, -0.24, -0.05]}, "conductivity_mass_in_electron_masses": {"300 K": [2.8, 2.8, 2.8, 2.9], "600 K": [3.1, 3.1, 3.1, 3.2], "900 K": [3.7, 3.7, 3.7, 3.9]}, "seebeck_mass_in_electron_masses": {"300 K": [5.9, 5.9, 5.9, 5.1], "600 K": [4.7, 4.7, 4.6, 4.3], "900 K": [4.0, 4.0, 4.0, 3.8]}, "highest_power_factor_over_relaxation_time_1e10_W_per_m_K2_s": {"300 K": 18, "600 K": 31, "900 K": 35}, "doping_at_that_power_factor_per_cm3": {"300 K": 6e+20, "600 K": 1e+21, "900 K": 1e+21}, "seebeck_coefficient_at_that_power_factor_microvolt_per_K": {"300 K": 170, "600 K": 187, "900 K": 221}, "gap_of_these_bands_eV": 5.63}, "ground_state": {"method": "r²SCAN", "program": "our DFT code", "energy_above_hull_meV_per_atom": 0, "magnetic_order_without_4f_moments": "none"}, "notes_on_the_results": {"notes": ["The bands have a gap of 5.63 eV, against a gap of 5.65 eV without spin–orbit coupling. The 4f electrons of Ho are held in the core. That leaves out their moments, which would scatter the carriers, and their levels, which may lie in the gap and trap them.", "Within 0.3 eV of their top, the valence bands have maxima at a point near k = (0.33, 0.32, 0.13) (2 valleys) and at Γ (one valley, 0.20 eV lower). Here k is in the reciprocal axes of the conventional cell. Valleys with a barrier of under 15 meV between them count as one.", "The values without an axis are for grains of all orientations side by side. It can conduct under 5% as well along c as it does at best, so the coefficient there is of little use.", "The highest power factor is sought among the dopings of 10¹⁷ to 10²¹ per cm³ that give the coefficient the carriers' own sign, and leave the Fermi level within 0.5 eV of the gap. At 600 and 900 K it is still rising at one of those limits.", "The remaining notes are on the crystal's structure and ground state.", "Only estimates put some other structures of this formula higher, so one may still be lower. They rest on stored DFT results in VASP's r²SCAN, shifted by a fit to the scale of our DFT code's r²SCAN. Only the shift depends on structures that a learned potential relaxed."]}, "run_times": {"this_property": ["VASP, r²SCAN single point, 2 runs (6 atoms): 20 s (64 k-points, light settings) and 46 s (256 k-points) on 4 vCPUs.", "VASP, r²SCAN single point with band energies (6 atoms, 108 k-points, bands at 110 k-points): 99 s on 4 vCPUs (AMD EPYC).", "VASP, r²SCAN+SOC single point with band energies, 2 runs (6 atoms, 108 k-points): 9.8 min (bands at 79 k-points) and 12 min (bands at 58 k-points) on 4 vCPUs.", "BoltzTraP2, band interpolation and Boltzmann transport (6 atoms, 4 bands, 113 irreducible k-points): 5 s on 4 vCPUs (AMD EPYC).", "BoltzTraP2, band interpolation and search for valleys (6 atoms, 4 bands, 113 irreducible k-points): 3 s on 4 vCPUs (AMD EPYC).", "Together these used 99 vCPU-minutes."]}}